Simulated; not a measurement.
{"formula": "Ba2US6", "space_group": "P4_2/nmc", "property": "infrared spectrum", "method": {"name": "r²SCAN+rVV10, from the harmonic vibrations at Γ and the Born charges, with those charges from Berry phases, and with the electronic permittivity in HSE06", "program": "dft", "known_error": "In our tests of r²SCAN on 200 measured infrared and Raman lines of 41 crystals, half of the frequencies were within 1.6% and nine in ten within 7%, soft ones worst, but no intensity was compared with a measurement; none of those tests was on a magnet."}, "notes": ["By symmetry, the optical modes are 4A1g + 5B1g + B2g + 8Eg, seen in Raman spectra alone; 4A2u + 7Eu, seen in infrared spectra alone; and A1u + A2g + B1u + 4B2u, seen in neither.", "Only a few kinds of bond are examined in naming a mode's motion, so it may also stretch others.", "The magnetic order has less symmetry than the atoms, and the modes are averaged over its domains, so any splitting that it causes is left out.", "The lines are at their harmonic, transverse frequencies. Stability away from Γ wasn't calculated. Intensities are areas, averaged over directions and for a mole of the formula as it's written. A relative one has the largest as 100, and is null where symmetry forbids the line. Brackets give the direction of the field that is absorbed. Only the main shares of the kinetic energy are given.", "The values leave out spin–orbit coupling.", "The remaining notes are on the crystal's structure and ground state.", "A partly filled 5f shell has several states in r²SCAN, and a calculation can end in one that is up to 0.1 eV per atom above the lowest, with another gap and another ranking of the magnetic orders.", "The ground state's moments on uranium are the spins alone, without the orbital moments that spin–orbit coupling brings. The real moments on uranium, and their order, may be quite different, or they may vanish.", "r²SCAN puts the filled 5f levels of uranium too high and the empty ones too low, so the real gap may be much wider than r²SCAN's.", "With spin–orbit coupling a gap in r²SCAN+rVV10 is usually too narrow, so it needn't be nearer the real one than the gap without.", "r²SCAN+rVV10 can choose the wrong magnetic order, or give one to a crystal that really has none."], "caution": "Some of these results are doubtful; see the notes after them.", "values": {"infrared_active_lines": 11, "strongest_line_cm-1": 274, "its_intensity_km_per_mol": 1167, "total_intensity_km_per_mol": 3388, "highest_polar_longitudinal_frequency_cm-1": 507, "lines": [{"frequency_cm-1": 21, "symmetry": "Eg", "relative_intensity": null, "raman_active": true, "kinetic_energy": "U 44%, Ba 30%, S 26%"}, {"frequency_cm-1": 49, "symmetry": "Eu (⊥ c)", "relative_intensity": 0, "raman_active": false, "kinetic_energy": "Ba 71%, S 25%"}, {"frequency_cm-1": 60, "symmetry": "Eg", "relative_intensity": null, "raman_active": true, "kinetic_energy": "Ba 79%, S 20%"}, {"frequency_cm-1": 68, "symmetry": "B1g", "relative_intensity": null, "raman_active": true, "kinetic_energy": "U 72%, S 24%"}, {"frequency_cm-1": 76, "symmetry": "B1g", "relative_intensity": null, "raman_active": true, "kinetic_energy": "Ba 93%"}, {"frequency_cm-1": 79, "symmetry": "Eu (⊥ c)", "relative_intensity": 2, "raman_active": false, "kinetic_energy": "U 49%, Ba 35%, S 16%"}, {"frequency_cm-1": 84, "symmetry": "Eg", "relative_intensity": null, "raman_active": true, "kinetic_energy": "U 44%, Ba 39%, S 17%"}, {"frequency_cm-1": 90, "symmetry": "B2u", "relative_intensity": null, "raman_active": false, "kinetic_energy": "Ba 91%"}, {"frequency_cm-1": 90, "symmetry": "A2u (∥ c)", "relative_intensity": 10, "raman_active": false, "kinetic_energy": "Ba 60%, U 29%"}, {"frequency_cm-1": 93, "symmetry": "A1g", "relative_intensity": null, "raman_active": true, "kinetic_energy": "Ba 97%"}, {"frequency_cm-1": 109, "symmetry": "Eg", "relative_intensity": null, "raman_active": true, "kinetic_energy": "S 75%, Ba 25%", "motion": "shifts S₂ groups"}, {"frequency_cm-1": 111, "symmetry": "Eu (⊥ c)", "relative_intensity": 0, "raman_active": false, "kinetic_energy": "S 83%, Ba 15%"}, {"frequency_cm-1": 136, "symmetry": "Eu (⊥ c)", "relative_intensity": 85, "raman_active": false, "kinetic_energy": "S 84%", "motion": "stretches U–S"}, {"frequency_cm-1": 147, "symmetry": "Eg", "relative_intensity": null, "raman_active": true, "kinetic_energy": "S 87%"}, {"frequency_cm-1": 156, "symmetry": "Eu (⊥ c)", "relative_intensity": 16, "raman_active": false, "kinetic_energy": "S 95%"}, {"frequency_cm-1": 162, "symmetry": "Eu (⊥ c)", "relative_intensity": 23, "raman_active": false, "kinetic_energy": "S 73%, Ba 27%", "motion": "shifts S₂ groups"}, {"frequency_cm-1": 173, "symmetry": "B2u", "relative_intensity": null, "raman_active": false, "kinetic_energy": "S 99%"}, {"frequency_cm-1": 173, "symmetry": "Eg", "relative_intensity": null, "raman_active": true, "kinetic_energy": "S 80%, Ba 19%", "motion": "shifts S₂ groups"}, {"frequency_cm-1": 174, "symmetry": "A1g", "relative_intensity": null, "raman_active": true, "kinetic_energy": "S 97%"}, {"frequency_cm-1": 175, "symmetry": "A1u", "relative_intensity": null, "raman_active": false, "kinetic_energy": "S 100%", "motion": "turns S₂ groups"}, {"frequency_cm-1": 177, "symmetry": "B1u", "relative_intensity": null, "raman_active": false, "kinetic_energy": "S 100%", "motion": "turns S₂ groups"}, {"frequency_cm-1": 178, "symmetry": "Eg", "relative_intensity": null, "raman_active": true, "kinetic_energy": "S 99%", "motion": "turns S₂ groups"}, {"frequency_cm-1": 181, "symmetry": "A2u (∥ c)", "relative_intensity": 37, "raman_active": false, "kinetic_energy": "S 64%, U 36%", "motion": "stretches U–S"}, {"frequency_cm-1": 192, "symmetry": "B1g", "relative_intensity": null, "raman_active": true, "kinetic_energy": "S 95%"}, {"frequency_cm-1": 194, "symmetry": "B2g", "relative_intensity": null, "raman_active": true, "kinetic_energy": "S 100%", "motion": "turns S₂ groups"}, {"frequency_cm-1": 195, "symmetry": "A2g", "relative_intensity": null, "raman_active": false, "kinetic_energy": "S 100%", "motion": "turns S₂ groups"}, {"frequency_cm-1": 195, "symmetry": "A2u (∥ c)", "relative_intensity": 9, "raman_active": false, "kinetic_energy": "S 98%", "motion": "stretches U–S"}, {"frequency_cm-1": 219, "symmetry": "A1g", "relative_intensity": null, "raman_active": true, "kinetic_energy": "S 100%", "motion": "shifts S₂ groups"}, {"frequency_cm-1": 224, "symmetry": "B2u", "relative_intensity": null, "raman_active": false, "kinetic_energy": "S 92%", "motion": "shifts S₂ groups"}, {"frequency_cm-1": 231, "symmetry": "B1g", "relative_intensity": null, "raman_active": true, "kinetic_energy": "S 76%, U 23%", "motion": "shifts S₂ groups"}, {"frequency_cm-1": 274, "symmetry": "Eu (⊥ c)", "relative_intensity": 100, "raman_active": false, "kinetic_energy": "S 97%", "motion": "stretches U–S"}, {"frequency_cm-1": 274, "symmetry": "Eg", "relative_intensity": null, "raman_active": true, "kinetic_energy": "S 97%", "motion": "stretches U–S"}, {"frequency_cm-1": 503, "symmetry": "A2u (∥ c)", "relative_intensity": 7, "raman_active": false, "kinetic_energy": "S 100%", "motion": "stretches S–S"}, {"frequency_cm-1": 507, "symmetry": "B2u", "relative_intensity": null, "raman_active": false, "kinetic_energy": "S 100%", "motion": "stretches S–S"}, {"frequency_cm-1": 507, "symmetry": "B1g", "relative_intensity": null, "raman_active": true, "kinetic_energy": "S 100%", "motion": "stretches S–S"}, {"frequency_cm-1": 508, "symmetry": "A1g", "relative_intensity": null, "raman_active": true, "kinetic_energy": "S 100%", "motion": "stretches S–S"}]}, "structure": {"origin_choice": 2, "cell": {"a": 5.444, "c": 15.74}, "sites": [["Ba", "4c", 0.75, 0.25, 0.116], ["U", "2a", 0.75, 0.25, 0.75], ["S", "4d", 0.25, 0.25, 0.2274], ["S", "8g", 0.25, 0.559, 0.4166]], "relaxed_in": "r²SCAN+rVV10", "starting_structure": "a measured one from the Crystallography Open Database"}, "ground_state": {"method": "r²SCAN+rVV10", "program": "dft", "energy_above_hull_meV_per_atom": 0, "magnetic_order": "ferromagnetic", "kind_of_order_is_decided_in_this_method": false}, "notes_on_the_results": {"notes": ["For one entry of the Born tensor of the site U, r²SCAN+rVV10 gives 6.50 e and HSE06 gives 15.41 e. So large a difference is rare in our runs, and either calculation's Born charges may be far off, as may any figure that rests on them.", "The field's k-mesh was a little too coarse. So HSE06's response is corrected by half of the change that PBEsol+U shows from that mesh to a converged one, since HSE06's electronic permittivity changed by about that share in our tests. Uncorrected, the mean electronic permittivity is 7.63. In our tests HSE06's electronic permittivity was 5% below the measured one in MnO, and 7 to 25% below PBEsol+U's in four oxides.", "The second strongest line, at 136 cm⁻¹, is 85% as strong as the strongest, so a small error could make them change places.", "The Born charges, as means over directions and each element's atoms, are 2.72 for Ba, 5.68 for U and −1.85 for S. A line's dipole needn't follow from the mean Born charges, since their principal values run from 4.03 to 6.50 for U and from −4.82 to −0.81 for S.", "The remaining notes are on the crystal's structure and ground state.", "The magnetic order is undecided, since the lowest states are too close to rank with confidence.", "A distortion to a lower symmetry strains the crystal by up to 0.5% and shifts atoms by up to 0.02 Å, which is averaged out in the structure that is given."]}, "run_times": {"this_property": ["r²SCAN+rVV10 finite-difference Γ-point phonons with their ground state (18 atoms, 100 k-points, spin-polarised): 43 min on 16 vCPUs (Intel Xeon).", "r²SCAN+rVV10 single point with Berry-phase polarisation, 24 runs (18 atoms, 147 k-points, spin-polarised): 2.0 to 16 min each on 16 vCPUs, summing to 2.8 h.", "HSE06 single point (18 atoms, 18 k-points, spin-polarised): 14 min on 16 vCPUs (Intel Xeon).", "HSE06 DFPT permittivity and Born charges with their ground state (18 atoms, 18 k-points, spin-polarised): 2.8 h on 32 vCPUs (Intel Xeon).", "PBEsol+U single point, 4 runs (18 atoms, spin-polarised): from 22 s (12 k-points, light settings) to 61 s (18 k-points) on 4 vCPUs, summing to 2.6 min.", "PBEsol+U single point (18 atoms, 100 k-points, spin-polarised): 33 s on 16 vCPUs (Intel Xeon).", "PBEsol+U search for the lowest filling of the orbitals, 2 runs (18 atoms, 9 k-points, spin-polarised, light settings): 35 s to 3.2 min each on 4 vCPUs.", "PBEsol+U single point with band energies, 3 runs (18 atoms, 100 k-points, spin-polarised): from 57 s (bands at 49 k-points) to 68 s (bands at 43 k-points) on 16 vCPUs (Intel Xeon), summing to 3.1 min.", "PBEsol+U DFPT permittivity and Born charges with their ground state, 2 runs (18 atoms, spin-polarised): 5.3 min (18 k-points) and 13 min (50 k-points, 144-point k-mesh for the field's response in a reduced basis) on 16 vCPUs (Intel Xeon).", "Together these used 157 vCPU-hours."]}}